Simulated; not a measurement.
{"formula": "MnFe2Pt5", "space_group": "Cmmm", "property": "Bader charges", "method": {"name": "r²SCAN, with Bader's analysis of the density", "program": "our DFT code", "known_error": "In our tests on over 100 crystals, our DFT code's and VASP's mean charges of an element differed by 0.01 e in the median, and by about 0.3 e at most, in perchlorates, where our DFT code's match a calculation with all the electrons."}, "notes": ["Sites are numbered by element in the order of the structure's list, and are given only where an element's atoms differ by 0.05 e or more.", "A Bader charge is not an oxidation state: in a salt it's usually smaller, and in an alloy it also counts how the atoms share the space.", "Our own script averages the atoms' charges, and gives any maximum of the density on a bond between two like atoms of a non-metal or metalloid to those atoms.", "Electrons between the atoms, as in an electride, count as an atom's unless the density has a maximum there.", "The values leave out spin–orbit coupling.", "The remaining notes are on the crystal's structure and ground state.", "r²SCAN puts the magnetic metals Cr, Fe and Co too low in energy beside many of their compounds, so one that has been made can seem unstable, most of all where that element is among its competing phases.", "r²SCAN can give a metal moments that are too large, or that the real one lacks, and can choose the wrong order."], "structure": {"cell": {"a": 7.558, "b": 7.825, "c": 3.922}, "sites": [["Mn", "2a", 0, 0, 0], ["Fe", "4j", 0, 0.2604, 0.5], ["Pt", "2b", 0.5, 0, 0], ["Pt", "4e", 0.25, 0.25, 0], ["Pt", "4h", 0.2361, 0, 0.5]], "relaxed_in": "r²SCAN", "starting_structure": "a calculated one from the Open Quantum Materials Database"}, "values": {"mean_charges_e": {"Mn": 0.99, "Fe": 0.93, "Pt": -0.57}, "charges_of_unlike_sites_e": {"Pt1": -0.39, "Pt2": -0.6, "Pt3": -0.63}, "mean_basin_volumes_Å3": {"Mn": 9.9, "Fe": 9.9, "Pt": 17.3}}, "ground_state": {"method": "r²SCAN", "program": "our DFT code", "energy_above_hull_meV_per_atom": 14, "magnetic_order": "antiferromagnetic"}, "run_times": {"this_property": ["Our DFT code, r²SCAN single point with Bader charges (16 atoms, 400 k-points, spin-polarised): 25 s on 16 vCPUs (AMD EPYC)."]}}